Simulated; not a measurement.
{"formula": "Mn2TeSe2", "space_group": "Immm", "property": "Bader charges", "method": {"name": "r²SCAN, with Bader's analysis of the density", "program": "our DFT code", "known_error": "In our tests on over 100 crystals, our DFT code's and VASP's mean charges of an element differed by 0.01 e in the median, and by about 0.3 e at most, in perchlorates, where our DFT code's match a calculation with all the electrons."}, "notes": ["A Bader charge is not an oxidation state: in a salt it's usually smaller, and in an alloy it also counts how the atoms share the space.", "Our own script averages the atoms' charges, and gives any maximum of the density on a bond between two like atoms of a non-metal or metalloid to those atoms.", "Electrons between the atoms, as in an electride, count as an atom's unless the density has a maximum there.", "The values leave out spin–orbit coupling.", "The remaining notes are on the crystal's structure and ground state.", "Without a U, r²SCAN can turn an insulating sulfide or selenide with moments into a metal, as r²SCAN did GaV₄S₈ in our tests, though most such metals had no gap in HSE06 either.", "r²SCAN can give a metal moments that are too large, or that the real one lacks, and can choose the wrong order.", "r²SCAN's large moments on Mn made several metals' volumes over 5% too large in our tests."], "structure": {"cell": {"a": 3.798, "b": 5.217, "c": 11.921}, "sites": [["Mn", "4i", 0, 0, 0.1719], ["Te", "2b", 0, 0.5, 0.5], ["Se", "4j", 0.5, 0, 0.3154]], "relaxed_in": "r²SCAN", "starting_structure": "a calculated one from the Alexandria database"}, "values": {"mean_charges_e": {"Mn": 1.11, "Te": -0.59, "Se": -0.82}, "mean_basin_volumes_Å3": {"Mn": 11.8, "Te": 37.1, "Se": 28.7}}, "ground_state": {"method": "r²SCAN", "program": "our DFT code", "energy_above_hull_meV_per_atom": 137, "magnetic_order": "ferromagnetic"}, "run_times": {"this_property": ["Our DFT code, r²SCAN single point with Bader charges (5 atoms, 960 k-points, spin-polarised): 76 s on 4 vCPUs (AMD EPYC)."]}}